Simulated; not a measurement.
{"material": "amorphous SiO₂/largely crystalline HfO₂ with an oxide layer of 75% Ac and 25% Y", "family": "dipole layers between amorphous silica and largely crystalline hafnia", "design": {"dopant": "Y", "codopant": "Ac", "share": 75}, "added_cations_1e14_per_cm2": {"Ac": 5.44, "Y": 1.81}, "method": "Learned potentials made this structure. NEP89 quenched the two films, and PET-MAD relaxed them, and then, with every mass set to 25 u, melted the middle of the stack at 5000 K, held it at 3200 K for 4.5 ps, cooled it to 1400 K in 9 ps and then to 100 K, and relaxed it. r²SCAN at 500 eV (PAW, Γ point, dipole correction) then relaxed it for up to 12 steps, towards 0.12 eV/Å. Atoms tagged 0 stayed where the potentials put them, and those tagged 2 moved as one body. The undoped stacks' and crystalline oxides' values were calculated beforehand in the DFT code, with the same PAW files. A threshold shift is the vacuum step of a blank, which is the same stack with a layer of HfO₂, less this stack's.", "check_against_measurements": "This method missed its check: for six elements, differences between mean shifts were 0.32 V off, where 0.25 was allowed and predicting no change gives 0.44. That supports a large change's direction, and not its size. The other quantities are unchecked. No measured shift was compared for Ac. Measured with Y alone, in other stacks: −0.14 V for 0.1 nm of its oxide, and −0.22 V for 0.7 nm (Zheng et al., IEEE Transactions on Electron Devices, 2022).", "limits": "There is no silicon channel, gate metal or fixed charge, and the layer was put at the interface by hand. The potentials have no explicit long-range electrostatics. PET-MAD's energies favour large dipoles more than r²SCAN's do, so it probably exaggerates differences between layers. The slab's free faces can set its gap. The melt's height is fixed by an assumed volume for each oxide, which the added thickness mostly repeats.", "note": "This is one small glass. Its step scatters from glass to glass by 0.6 to 1.2 V, depending on the layer, so only the mean of many is a prediction. A state's shares are as the DFT code divides it among the atoms, and another division would give other shares.", "zero_of_the_shifts": "The blank only adds HfO₂ to HfO₂, which should shift nothing, yet its vacuum step lies 0.26 ± 0.05 V from that of the stack with no layer, for an unknown cause. So the zero of these shifts is unsure by about that much, and those from the blank were mostly more negative than the measured ones.", "threshold_shift_of_all_cells_V": {"mean": -0.555, "standard_error": 0.07, "cells": 128, "mean_from_the_stack_with_no_layer": -0.291}, "r2SCAN": {"vacuum_step_hafnia_less_silica_eV": -0.912, "slab_gap_eV": 4.183, "highest_filled_state_shares": {"Si": 0.0, "O": 0.96, "Hf": 0.04, "Ac": 0.0, "Y": 0.0}, "lowest_empty_state_shares": {"Si": 0.0, "O": 0.42, "Hf": 0.56, "Ac": 0.01, "Y": 0.02}, "threshold_shift_V": -0.568, "largest_force_left_eV_per_angstrom": 0.098, "dopants": {"Ac": {"effective_coordination_number": 5.41, "oxygen_bond_angstrom": 2.519, "share_of_its_oxygens_on_Si": 0.55, "share_of_its_oxygens_on_Hf": 0.55}, "Y": {"effective_coordination_number": 5.1, "oxygen_bond_angstrom": 2.257, "share_of_its_oxygens_on_Si": 0.09, "share_of_its_oxygens_on_Hf": 1.0}}, "Si_O_Si_bridges": 41, "oxygens_on_one_Si": 14, "O_O_bonds": 0}, "structure_from_the_learned_potentials": {"cell_angstrom": [10.5, 10.5, 30.0], "elements": "Si O Si O O O O O O Si O O Si O O O Si O O O Si O O O Si O O O O O Si O Si Si Si Si Si Si O O O O O Si Si O O O Si O O Si O Si Si O O Si O Si O O O O Si O O O O O Si O O Hf O O O O O O O O Hf Hf O Hf O O Hf O O O O O O O O O Hf Hf Hf Hf Hf Hf Hf O Hf O O O O O Hf Hf Hf Hf O O O Hf O O O Hf O O O Hf O O O O O Hf Hf O O O O Hf O Hf O O Ac O O Ac O O Y Ac O Ac O O O O Ac Y Ac O O O", "tags": "00101001100001000111111100000101000011100011011011010110011001000110111021122122111211212121211222121211122111121121221122221122221212211212122111111111111111111111", "positions_angstrom": [[4.132, 8.754, 6.065], [2.688, 8.373, 5.363], [2.192, 9.404, 13.873], [7.721, 10.191, 6.426], [0.63, 9.822, 14.052], [3.812, 10.216, 6.673], [1.936, 1.716, 6.183], [4.328, 2.523, 10.503], [6.215, 0.181, 12.867], [5.612, 3.394, 6.777], [0.353, 2.418, 8.273], [10.269, 0.332, 6.779], [8.254, 7.881, 8.6], [6.87, 1.963, 10.433], [8.756, 3.938, 8.035], [3.432, 5.638, 8.483], [9.342, 2.672, 8.866], [1.817, 2.136, 10.672], [0.488, 4.548, 11.215], [6.111, 4.41, 10.814], [3.559, 8.983, 11.173], [5.336, 4.552, 13.348], [7.557, 3.395, 12.928], [1.39, 6.556, 10.183], [0.407, 1.832, 6.735], [3.043, 1.366, 8.452], [9.001, 9.326, 8.583], [4.945, 4.82, 6.353], [0.233, 7.231, 5.684], [2.445, 8.792, 12.336], [9.237, 6.753, 6.123], [3.438, 7.977, 9.919], [8.638, 3.799, 6.408], [2.546, 6.866, 9.108], [3.883, 5.871, 6.928], [1.753, 7.31, 6.21], [0.738, 6.103, 11.599], [6.617, 4.588, 12.351], [3.509, 0.044, 10.704], [9.83, 2.774, 5.907], [2.514, 5.866, 6.033], [5.71, 3.415, 8.381], [0.594, 2.555, 12.895], [1.164, 3.032, 14.42], [7.04, 8.724, 6.207], [7.378, 6.044, 12.373], [3.244, 0.116, 14.066], [8.46, 1.379, 8.388], [5.808, 3.045, 9.968], [9.696, 2.579, 10.492], [4.424, 7.41, 6.953], [8.247, 7.179, 11.624], [5.634, 8.903, 5.403], [7.192, 8.487, 15.436], [0.624, 2.978, 11.332], [9.16, 6.843, 7.746], [8.917, 5.226, 5.695], [3.166, 1.49, 10.046], [7.956, 7.266, 10.041], [3.354, 1.25, 6.884], [6.888, 8.104, 7.728], [8.146, 7.155, 15.525], [7.098, 3.296, 6.111], [4.581, 2.198, 6.372], [8.854, 0.055, 7.538], [1.607, 6.158, 12.928], [6.068, 8.373, 14.222], [1.863, 7.658, 7.83], [7.713, 8.645, 12.192], [6.244, 8.229, 16.754], [6.21, 9.082, 12.769], [8.114, 7.74, 5.46], [9.136, 1.566, 24.583], [1.422, 3.24, 20.411], [7.75, 5.098, 20.998], [6.327, 1.564, 24.633], [9.137, 5.069, 24.58], [4.865, 4.828, 19.982], [1.397, 3.315, 22.821], [3.892, 8.565, 24.584], [3.687, 6.81, 19.146], [0.091, 9.223, 16.715], [4.019, 4.774, 17.994], [10.431, 10.313, 24.21], [2.291, 3.493, 18.657], [5.858, 1.441, 17.437], [3.887, 1.571, 24.579], [5.747, 5.335, 17.112], [7.764, 1.566, 23.11], [5.05, 1.06, 19.931], [3.928, 6.814, 22.624], [2.382, 1.559, 20.962], [9.143, 8.567, 24.583], [9.84, 0.029, 19.502], [6.686, 6.79, 19.362], [3.884, 5.069, 24.584], [6.326, 5.064, 24.634], [3.922, 3.322, 22.624], [8.541, 6.899, 20.446], [5.181, 6.816, 24.21], [8.884, 1.656, 18.951], [2.516, 5.067, 23.108], [9.939, 0.244, 15.455], [1.795, 6.947, 20.17], [5.113, 6.819, 20.53], [6.647, 3.316, 22.82], [10.434, 6.816, 24.205], [4.376, 2.878, 17.394], [7.693, 8.584, 21.016], [7.623, 1.494, 20.888], [10.156, 2.977, 19.704], [9.173, 3.314, 22.626], [7.334, 6.489, 17.402], [10.399, 8.898, 18.639], [7.764, 5.066, 23.109], [3.433, 10.383, 20.409], [9.176, 10.314, 22.626], [1.077, 5.066, 24.631], [2.724, 3.486, 14.229], [6.668, 10.266, 20.32], [1.077, 1.565, 24.637], [6.333, 8.567, 24.635], [6.65, 10.315, 22.818], [5.176, 3.316, 24.208], [7.18, 0.143, 18.476], [2.551, 8.191, 14.961], [6.652, 6.817, 22.823], [5.184, 10.314, 24.208], [1.4, 10.316, 22.821], [3.927, 10.312, 22.627], [5.044, 8.932, 20.263], [9.177, 6.817, 22.623], [2.003, 5.108, 20.947], [2.519, 8.567, 23.11], [2.513, 1.566, 23.11], [6.312, 1.927, 15.599], [1.358, 7.398, 18.238], [1.403, 6.818, 22.816], [4.289, 0.295, 16.927], [10.427, 3.314, 24.21], [8.126, 9.769, 15.311], [7.769, 8.566, 23.111], [1.084, 8.564, 24.633], [2.546, 8.571, 20.998], [0.139, 6.545, 16.035], [9.823, 6.905, 11.868], [8.88, 5.245, 17.081], [8.285, 3.384, 15.543], [5.006, 8.573, 11.832], [9.361, 1.569, 17.012], [6.369, 3.354, 20.463], [3.544, 5.876, 14.168], [0.229, 4.247, 14.988], [4.686, 1.91, 13.802], [1.181, 1.777, 15.512], [7.131, 2.806, 18.462], [8.865, 7.615, 18.446], [9.077, 1.58, 14.277], [8.296, 1.179, 12.12], [2.527, 1.618, 17.358], [3.673, 8.469, 17.147], [2.39, 10.244, 18.702], [10.447, 7.593, 20.395], [3.018, 5.764, 16.538]]}, "structure_after_r2SCAN": {"cell_angstrom": [10.5, 10.5, 30.0], "elements": "Si O Si O O O O O O Si O O Si O O O Si O O O Si O O O Si O O O O O Si O Si Si Si Si Si Si O O O O O Si Si O O O Si O O Si O Si Si O O Si O Si O O O O Si O O O O O Si O O Hf O O O O O O O O Hf Hf O Hf O O Hf O O O O O O O O O Hf Hf Hf Hf Hf Hf Hf O Hf O O O O O Hf Hf Hf Hf O O O Hf O O O Hf O O O Hf O O O O O Hf Hf O O O O Hf O Hf O O Ac O O Ac O O Y Ac O Ac O O O O Ac Y Ac O O O", "tags": "00101001100001000111111100000101000011100011011011010110011001000110111021122122111211212121211222121211122111121121221122221122221212211212122111111111111111111111", "positions_angstrom": [[4.132, 8.754, 6.065], [2.688, 8.373, 5.363], [2.054, 9.401, 13.72], [7.721, 10.191, 6.426], [0.48, 9.776, 13.904], [3.812, 10.216, 6.673], [1.936, 1.716, 6.183], [4.31, 2.541, 10.505], [6.138, 0.169, 12.75], [5.612, 3.394, 6.777], [0.353, 2.418, 8.273], [10.269, 0.332, 6.779], [8.254, 7.881, 8.6], [6.842, 1.923, 10.341], [8.756, 3.938, 8.035], [3.432, 5.638, 8.483], [9.342, 2.672, 8.866], [1.789, 2.177, 10.637], [0.446, 4.564, 11.198], [6.113, 4.426, 10.738], [3.499, 8.994, 11.106], [5.258, 4.586, 13.242], [7.461, 3.344, 12.844], [1.436, 6.546, 10.216], [0.407, 1.832, 6.735], [3.043, 1.366, 8.452], [9.001, 9.326, 8.583], [4.945, 4.82, 6.353], [0.233, 7.231, 5.684], [2.338, 8.731, 12.203], [9.237, 6.753, 6.123], [3.429, 8.031, 9.815], [8.638, 3.799, 6.408], [2.546, 6.866, 9.108], [3.883, 5.871, 6.928], [1.753, 7.31, 6.21], [0.706, 6.114, 11.606], [6.57, 4.573, 12.296], [3.454, 0.07, 10.688], [9.83, 2.774, 5.907], [2.514, 5.866, 6.033], [5.71, 3.415, 8.381], [0.53, 2.512, 12.84], [1.049, 2.984, 14.372], [7.04, 8.724, 6.207], [7.385, 6.001, 12.337], [3.057, 0.152, 13.812], [8.46, 1.379, 8.388], [5.799, 3.039, 9.955], [9.67, 2.592, 10.472], [4.424, 7.41, 6.953], [8.209, 7.165, 11.6], [5.634, 8.903, 5.403], [7.022, 8.488, 15.317], [0.581, 2.996, 11.31], [9.16, 6.843, 7.746], [8.917, 5.226, 5.695], [3.142, 1.518, 10.044], [7.922, 7.248, 10.013], [3.354, 1.25, 6.884], [6.888, 8.104, 7.728], [7.931, 7.131, 15.398], [7.098, 3.296, 6.111], [4.581, 2.198, 6.372], [8.854, 0.055, 7.538], [1.492, 6.151, 12.982], [5.908, 8.338, 14.097], [1.863, 7.658, 7.83], [7.645, 8.623, 12.142], [6.059, 8.284, 16.629], [6.125, 9.078, 12.675], [8.114, 7.74, 5.46], [8.738, 1.56, 24.427], [1.109, 3.241, 20.24], [7.352, 5.097, 20.86], [5.929, 1.558, 24.477], [8.739, 5.063, 24.424], [4.549, 4.829, 19.885], [0.999, 3.309, 22.665], [3.494, 8.559, 24.428], [3.37, 6.792, 19.046], [-0.188, 9.124, 16.581], [3.687, 4.823, 17.902], [10.033, 10.307, 24.054], [1.976, 3.514, 18.508], [5.616, 1.481, 17.277], [3.489, 1.565, 24.423], [5.331, 5.459, 16.896], [7.367, 1.56, 22.954], [4.751, 1.059, 19.831], [3.53, 6.808, 22.468], [2.037, 1.551, 20.815], [8.745, 8.561, 24.428], [9.544, -0.009, 19.394], [6.352, 6.75, 19.182], [3.486, 5.063, 24.428], [5.928, 5.058, 24.478], [3.524, 3.316, 22.468], [8.193, 6.877, 20.281], [4.783, 6.809, 24.054], [8.623, 1.621, 18.794], [2.118, 5.06, 22.952], [9.794, 0.188, 15.338], [1.482, 6.95, 20.037], [4.839, 6.8, 20.399], [6.249, 3.31, 22.664], [10.036, 6.809, 24.049], [4.177, 2.912, 17.427], [7.303, 8.539, 20.868], [7.291, 1.47, 20.766], [9.84, 2.974, 19.585], [8.775, 3.308, 22.47], [7.053, 6.468, 17.221], [10.048, 8.852, 18.498], [7.366, 5.06, 22.954], [3.113, 10.389, 20.265], [8.778, 10.308, 22.47], [0.68, 5.06, 24.475], [2.61, 3.45, 14.25], [6.342, 10.258, 20.155], [0.679, 1.558, 24.481], [5.936, 8.561, 24.479], [6.253, 10.308, 22.662], [4.779, 3.31, 24.052], [6.899, 0.147, 18.338], [2.451, 8.244, 14.85], [6.254, 6.811, 22.667], [4.786, 10.308, 24.052], [1.002, 10.31, 22.666], [3.529, 10.306, 22.471], [4.699, 8.921, 20.082], [8.779, 6.811, 22.468], [1.636, 5.101, 20.811], [2.122, 8.561, 22.954], [2.115, 1.56, 22.954], [6.11, 1.986, 15.488], [1.06, 7.429, 18.142], [1.005, 6.811, 22.66], [4.059, 0.356, 16.719], [10.029, 3.308, 24.054], [7.95, 9.765, 15.143], [7.371, 8.56, 22.955], [0.686, 8.558, 24.477], [2.158, 8.611, 20.847], [0.021, 6.492, 15.916], [9.799, 6.948, 11.793], [8.591, 5.231, 16.991], [8.147, 3.36, 15.399], [4.948, 8.562, 11.714], [9.194, 1.502, 16.906], [6.039, 3.31, 20.269], [3.487, 5.878, 14.208], [0.068, 4.16, 14.917], [4.562, 1.911, 13.602], [1.012, 1.702, 15.422], [6.914, 2.802, 18.328], [8.498, 7.626, 18.319], [8.968, 1.515, 14.154], [8.274, 1.056, 12.013], [2.336, 1.643, 17.22], [3.471, 8.519, 17.067], [2.171, 10.288, 18.523], [10.102, 7.529, 20.248], [2.587, 5.749, 16.482]]}, "run_times": ["melt and quench of 2 cells with the learned potential PET-MAD, 64 runs (164 atoms): 2,298 to 8,428 s each on 4 vCPUs (AMD EPYC, Intel Xeon).", "r²SCAN relaxation, 128 runs (164 atoms): 363 to 3,059 s each on 16 vCPUs (AMD EPYC, Intel Xeon).", "HSE06 single point, 4 runs (164 atoms): 1,008 to 1,417 s each on 16 vCPUs (AMD EPYC, Intel Xeon)."]}